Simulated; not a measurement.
{"formula": "NiRh2Cu6", "space_group": "P-1", "property": "magnetic ground state among collinear orders", "method": {"name": "r²SCAN", "program": "dft", "known_error": "On metals of V to Ni other than oxides and halides in our tests, it told rightly whether a magnet has a net moment or is an antiferromagnet in 82 of 96, made strong magnets' net moments 14% too large on average, and gave moments to 13 of 22 that have no magnetic order. Its competing phases and elements may have used any of our builds. Put on one zero, their energies agreed within 0.13 meV per atom in nine of ten, but about one magnetic run in fifty ended in another state."}, "notes": ["The moments are spins alone, and a site's is that within a sphere whose radius is about 0.4 of its atom's shortest bond.", "Plain r²SCAN's moments in the antiferromagnetic metals that we tested were about right where the measured ones are large, but 1 to 2 μB too high where those are about 2 μB or less. Plain r²SCAN also gives moments, small or large, to many metals that have no magnetic order."], "caution": "Some of these results are doubtful; see the notes after them.", "structure": {"cell": {"a": 4.436, "b": 4.469, "c": 5.713, "alpha": 82.94, "beta": 75.37, "gamma": 80}, "sites": [["Ni", "1a", 0, 0, 0], ["Rh", "2i", 0.1043, 0.2235, 0.5583], ["Cu", "2i", 0.222, 0.4446, 0.1024], ["Cu", "2i", 0.3409, 0.6658, 0.6726], ["Cu", "2i", 0.4498, 0.8902, 0.2145]], "relaxed_in": "r²SCAN", "starting_structure": "a calculated one from the Alexandria database"}, "values": {"magnetic_order": "antiferromagnetic", "kind_of_order_is_decided_in_this_method": true, "net_moment_μB_per_formula_unit": 0.0, "site_moments_μB": {"Ni": [0.46, -0.46], "Rh": [0.05, -0.05]}, "list_of_orders": [{"order": "the ground state's order (spins opposed in none of the Ni–Ni pairs at 4.44 Å, all at 4.47 Å and half at 5.72 Å)", "energy_meV_per_magnetic_atom": -3.4}, {"order": "parallel spins (0.2 μB on Rh)", "energy_meV_per_magnetic_atom": 0}, {"order": "spins opposed in all of the Ni–Ni pairs at 4.44 Å, all at 4.47 Å and none at 5.72 Å", "energy_meV_per_magnetic_atom": 9.2}, {"order": "spins opposed in all of the Ni–Ni pairs at 4.44 Å, none at 4.47 Å and all at 5.72 Å (0.3 μB on Ni)", "energy_meV_per_magnetic_atom": 12.6}]}, "ground_state": {"method": "r²SCAN", "program": "dft", "energy_above_hull_meV_per_atom": 36}, "notes_on_the_results": {"notes": ["By their coarse meshes of k-points, the list's energies can be several meV off.", "Spins are parallel out to 4.44 Å, and opposed in all of the Ni–Ni pairs at 4.47 Å and in half at 5.72 Å. The spins form alternating (010) layers, 4.4 Å apart. DFT often gives a metal weak moments that the real one lacks, so this one's may not be real.", "This is the lowest state found from 18 collinear starts. The list's distances and energies, per Ni, are from rougher runs with fewer k-points, on the structure relaxed from parallel spins. With the full k-points, and relaxed only where that promised a gain, this state lies 5.1 meV per Ni below parallel spins. Relaxing this order promised next to no gain, so its structure is the one to which the parallel start relaxed. The list leaves out further states, from +12.7 up."]}}